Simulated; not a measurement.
{"formula": "HfZrIn", "space_group": "I4mm", "property": "optical response and colour of a metal", "method": {"name": "r²SCAN", "program": "dft", "known_error": "In our tests on 21 metals, its reflectance near 633 nm missed the measured one by 4 percentage points in the median, but by 19 to 28 in copper, TiN and AuAl₂, and in an earlier test by 38 in VN."}, "notes": ["The spectrum is that of independent particles, without local fields or spin–orbit coupling. The free electrons' damping isn't calculated, but taken as 0.1 eV. The transitions between bands are smeared by 0.1 eV, and their lifetimes, which would smooth peaks and dips, are left out.", "A reflectance is a flat surface's at normal incidence, and the colour is that of its mirror reflection in daylight. They and ε are means over polarisations. The film is free-standing and has that mean ε, and the sunlight is AM1.5G. The sphere is far smaller than the wavelength, and a value for a range is a mean over photon energy.", "The lowest plasmon is taken as the first energy at which ε₁ rises through zero with an ε₂ under 2, or under 5 if that zero is sharp. The strongest peak of energy loss can lie far higher. Over 8 eV ε₁ often grazes zero, so the plasmon can be many eV wide, and another zero could have counted. Its energy hasn't been tested against measurement."], "structure": {"cell": {"a": 3.51, "c": 10.898}, "sites": [["Hf", "2a", 0, 0, 0], ["Zr", "2a", 0, 0, 0.331], ["In", "2a", 0, 0, 0.6631]], "relaxed_in": "r²SCAN", "starting_structure": "a calculated one from the Alexandria database"}, "values": {"unscreened_plasma_energy_of_free_electrons_eV": 3.77, "least_unscreened_plasma_energy_over_polarisations_eV": 1.61, "polarisation_of_plasmon_and_onset": "across c", "lowest_plasmon_eV": 14.83, "interband_onset_eV": null, "reflectance_percent": {"450 nm": 56, "550 nm": 53, "633 nm": 53, "650 nm": 53}, "permittivity_at_633_nm": {"ε1": 5.4, "ε2": 23}, "interband_ε2": {"0.5 eV": 18, "0.75 eV": 30, "1 eV": 21, "1.25 eV": 20, "1.5 eV": 28, "2 eV": 23, "3 eV": 16, "5 eV": 12}, "colour_CIELAB": {"L*": 78, "a*": 1, "b*": -2, "C*": 2}, "sunlight_absorbed_by_an_opaque_piece_percent": 45, "daylight_through_a_10_nm_film_percent": 20, "width_of_hyperbolic_range_eV": 0.09, "absorption_of_a_small_sphere_in_water_um2_per_um3": {"400 to 700 nm": 12, "700 to 1350 nm": 4.4}, "mean_interband_ε2_from_800_to_2500_nm": 24}, "ground_state": {"method": "r²SCAN", "program": "dft", "energy_above_hull_meV_per_atom": 41, "magnetic_order": "none"}, "notes_on_the_results": {"notes": ["The free electrons' plasma energy is 3.77 eV (4.5 across c and 1.6 along c). The plasmon is given for light polarised across c, where the crystal conducts best. That polarisation's ε₁ first rises through zero at 1.02 eV, but with an ε₂ of 21 that is too damped to count as a plasmon. The lowest zero that is sharp, or has little loss, is the plasmon at 14.83 eV.", "Up to 8 eV, the mean ε₂ of the transitions between bands has local peaks of 31 at 0.8 eV, 29 at 1.6 eV and 12 at 5.0 eV. For light polarised across c, the ε₂ of the transitions between bands is already over 1 at 0.3 eV, the lowest energy that is looked at, so no onset is given. A clear window, in which it stays under 1 just above the plasmon, is looked for only where the plasmon lies under 5 eV.", "At 633 nm, depending on the polarisation, it reflects 54% across c and 49% along c, a contrast of 5 points.", "The absorption of a small sphere of it in water has no strong, clear peak between 0.5 and 5 eV, but rises to 43 μm² per μm³ by 5 eV. The sphere's plasmon needs ε₁ near −3.5 and a small ε₂.", "From 0.40 eV to 0.49 eV the crystal is hyperbolic: ε₁ is negative for one polarisation and positive for another, and in both larger in size than ε₂. The loss matters least at 0.46 eV, where ε is −45 + 34i across c and 26 + 20i along c. Its lower end is set by the positive ε₁, and just beyond it ε is 22 + 23i along c. Its upper end is set by the negative ε₁, and just beyond it ε is −32 + 34i across c."]}, "run_times": {"this_property": ["r²SCAN single point with independent-particle optics (3 atoms, 864 k-points, 56 bands, k·p interpolation between the k-points): 43 s on 4 vCPUs (AMD EPYC)."]}}